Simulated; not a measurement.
{"formula": "RbBa2P5O15", "space_group": "Pc", "property": "elastic stiffness", "method": {"name": "r²SCAN, from the stresses under strains of about 1% with the atoms relaxed, at 0 K", "program": "dft", "known_error": "In our tests of r²SCAN on semiconductors and insulators without moments, the bulk modulus was typically 6% from the measured one (167 crystals), and the shear modulus 4%, mostly too high (57)."}, "notes": ["The constants are the independent ones, in Voigt's notation, with x along a and y in the plane of a and b.", "The first three moduli are a polycrystal's, as Hill's means of Reuss's and Voigt's bounds, and they give the sound speeds and the Debye temperature. The hydrostatic bulk modulus is a single crystal's, in the limit of zero pressure. The minimum conductivity is Cahill's estimate of what vibrations alone would carry in the same solid fully disordered, at high temperature, and isn't the crystal's.", "An elastically stable crystal can still have unstable vibrations.", "The remaining notes are on the crystal's structure and ground state.", "The gap in r²SCAN is typically 20 to 30% too narrow, by our tests."], "values": {"bulk_modulus_GPa": 42.2, "shear_modulus_GPa": 21.0, "young_modulus_GPa": 54.1, "poisson_ratio": 0.29, "elastically_stable": true, "elastic_constants_GPa": {"C11": 73.0, "C12": 24.5, "C13": 31.4, "C22": 67.2, "C23": 33.4, "C33": 62.7, "C44": 22.9, "C55": 24.3, "C66": 23.1, "C15": 2.5, "C25": 1.0, "C35": 6.4, "C46": 3.8}, "density_g_per_cm3": 3.6, "hydrostatic_bulk_modulus_GPa": 41.9, "bulk_modulus_bounds_GPa": [41.9, 42.4], "shear_modulus_bounds_GPa": [20.4, 21.6], "universal_anisotropy_index": 0.3, "bulk_over_shear_modulus": 2.0, "young_moduli_along_x_y_z_GPa": [56.0, 48.1, 39.2], "linear_compressibilities_along_x_y_z_per_TPa": [7.58, 8.11, 8.17], "longitudinal_sound_speed_km_per_s": 4.42, "transverse_sound_speed_km_per_s": 2.42, "mean_sound_speed_km_per_s": 2.7, "debye_temperature_K": 324, "minimum_lattice_thermal_conductivity_W_per_m_K": 0.84}, "structure": {"cell": {"a": 8.716, "b": 7.334, "c": 13.935, "beta": 128.48}, "sites": [["Rb", "2a", 0, 0.1412, 0.0004], ["Ba", "2a", 0.1829, 0.3402, 0.3788], ["Ba", "2a", 0.5922, 0.3707, 0.2904], ["P", "2a", 0.0921, 0.3933, 0.6082], ["P", "2a", 0.3924, 0.158, 0.985], ["P", "2a", 0.4161, 0.152, 0.7836], ["P", "2a", 0.7601, 0.3456, 0.6195], ["P", "2a", 0.8058, 0.0494, 0.1866], ["O", "2a", 0.1987, 0.455, 0.1986], ["O", "2a", 0.2353, 0.2242, 0.646], ["O", "2a", 0.2953, 0.013, 0.4789], ["O", "2a", 0.3289, 0.2117, 0.8533], ["O", "2a", 0.361, 0.3239, 0.0338], ["O", "2a", 0.4242, 0.049, 0.2773], ["O", "2a", 0.5777, 0.3591, 0.4899], ["O", "2a", 0.5896, 0.2674, 0.8291], ["O", "2a", 0.621, 0.1231, 0.0555], ["O", "2a", 0.7587, 0.1634, 0.6816], ["O", "2a", 0.8112, 0.1244, 0.2882], ["O", "2a", 0.8167, 0.4961, 0.7075], ["O", "2a", 0.9364, 0.2987, 0.616], ["O", "2a", 0.979, 0.0825, 0.1922], ["O", "2a", 0.9947, 0.435, 0.4769]], "relaxed_in": "r²SCAN", "starting_structure": "a measured one from the Crystallography Open Database"}, "ground_state": {"method": "r²SCAN", "program": "dft", "energy_above_hull_meV_per_atom": 5, "magnetic_order": "none"}, "run_times": {"this_property": ["r²SCAN relaxation in a fixed cell for the elastic constants, 9 runs (46 atoms, 36 k-points): from 39 s (4 steps) to 4.9 min (8 steps) on 16 vCPUs, summing to 24 min."]}}